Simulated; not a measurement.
{"formula": "Pd8SnSi2", "space_group": "C2/m", "property": "Mössbauer parameters", "of": {"nucleus": "119Sn"}, "method": {"name": "r²SCAN", "program": "dft", "known_error": "In our tests its isomer shifts missed 27 measured ones by 0.12 mm/s on average, and its splittings were typically a quarter off, and too large for tin(II)."}, "notes": ["The parameters are for atoms at rest. Velocities are for the γ ray of 23.87 keV. The splitting has the sign of eQVzz, for the excited level's tabulated quadrupole moment Q of −132 mb (Stone, IAEA, INDC(NDS)-0833, 2021).", "The isomer shift is against CaSnO₃ or SnO₂, from the density at the nucleus by a straight line that is fitted to the measured shifts of 27 sites. How well it ranks similar crystals hasn't been tested.", "Spin–orbit coupling is left out, which can move the gradients at and beside Sn. In our tests it moved some heavy elements' by next to nothing, and Bi's in Bi₂Se₃ by over half."], "values": {"sites": {"Sn": {"isomer_shift_mm_per_s": 1.67, "quadrupole_splitting_mm_per_s": 1.04, "Vzz_1e21_V_per_m2": -12.0, "asymmetry": 0.56, "Vzz_axis": "at 47° to its shortest bond (to Pd)"}}}, "structure": {"cell": {"a": 14.762, "b": 3.893, "c": 6.228, "beta": 110.69}, "sites": [["Pd", "4i", 0.096, 0, 0.4777], ["Pd", "4i", 0.1777, 0, 0.9548], ["Pd", "4i", 0.3025, 0, 0.6889], ["Pd", "4i", 0.4636, 0, 0.2511], ["Sn", "2a", 0, 0, 0], ["Si", "4i", 0.3113, 0, 0.3101]], "relaxed_in": "r²SCAN", "starting_structure": "a calculated one from the Alexandria database"}, "ground_state": {"method": "r²SCAN", "program": "dft", "energy_above_hull_meV_per_atom": 39, "magnetic_order": "none"}, "notes_on_the_results": {"notes": ["By Löwdin's projections, Sn's valence shell holds 1.39 s and 2.70 p electrons, of which the p orbital along the axis of Vzz holds 0.97 electrons, and the two across it 0.86 each on average. These counts move charge from anions to cations, so they compare only between sites with like neighbours, and to about 0.03 electron. In our tests an imbalance of under 0.2 electron followed the gradient poorly. In a few test crystals an s electron was worth about +3.6 mm/s of shift, and a p electron −0.4."]}, "run_times": {"this_property": ["r²SCAN single point with electric field gradients, 2 runs (11 atoms): 14 s (600 k-points) and 25 s (1,250 k-points) on 16 vCPUs (AMD EPYC).", "r²SCAN single point (11 atoms, 600 k-points): 20 s on 16 vCPUs (AMD EPYC).", "Together these used 16 vCPU-minutes."]}}